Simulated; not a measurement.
{"formula": "AgAuZn14", "space_group": "Amm2", "property": "relaxed structure and formation energy", "method": {"name": "r²SCAN", "program": "dft", "known_error": "On alloys and other crystals with few anions or none in our tests, it missed measured formation enthalpies by 0.05 eV per atom and volumes by 1.5% on average. Its competing phases and elements may have used any of our builds. Put on one zero, their energies agreed within 0.13 meV per atom in nine of ten, but about one magnetic run in fifty ended in another state."}, "notes": ["The values with spin–orbit coupling rest on a further run, with no atom moved. All the others leave it out.", "The hull is built from a list of measured and predicted phases of these elements, in the same method. Most of those were relaxed by a learned potential and then loosely by DFT, which in a few left the potential's cell as it was.", "In our tests the cohesive energies of 22 transition metals missed by 0.4 eV per atom on average, and a compound carries its elements' errors in proportion.", "The states at the Fermi level are averaged over about 0.1 eV.", "A label such as Zn1 counts that element's sites, in the structure's order.", "The formation energy is relative to fcc Ag, fcc Au and hcp Zn.", "Our list of phases has no other structure of this formula, so none was compared."], "structure": {"cell": {"a": 8.683, "b": 5.616, "c": 9.548}, "sites": [["Ag", "2a", 0, 0, 0], ["Au", "2a", 0, 0, 0.497], ["Zn", "2b", 0.5, 0, 0.1678], ["Zn", "2b", 0.5, 0, 0.6666], ["Zn", "4c", 0.2541, 0, 0.3315], ["Zn", "4c", 0.2577, 0, 0.8329], ["Zn", "4d", 0, 0.2449, 0.7504], ["Zn", "4e", 0.5, 0.2487, 0.4192], ["Zn", "8f", 0.255, 0.2495, 0.5856]], "relaxed_in": "r²SCAN", "before_relaxation": {"source": "a calculated one from the Alexandria database", "space_group": "Amm2", "cell": {"a": 9.379, "b": 5.539, "c": 9.481}, "sites": [["Ag", "2a", 0, 0, 0], ["Au", "2a", 0, 0, 0.4987], ["Zn", "2b", 0.5, 0, 0.1698], ["Zn", "2b", 0.5, 0, 0.6691], ["Zn", "4c", 0.2521, 0, 0.334], ["Zn", "4c", 0.2554, 0, 0.8344], ["Zn", "4d", 0, 0.2472, 0.7504], ["Zn", "4e", 0.5, 0.2497, 0.4199], ["Zn", "8f", 0.252, 0.2499, 0.5861]]}}, "values": {"formation_energy_eV_per_atom": -0.023, "energy_above_hull_meV_per_atom": 34, "cohesive_energy_eV_per_atom": 1.7, "band_gap_eV": 0.0, "states_at_fermi_level_per_eV_per_atom": 0.19, "unenhanced_sommerfeld_coefficient_mJ_per_K2_per_mol_of_atoms": 0.45, "density_g_per_cm3": 8.7, "volume_Å3_per_atom": 14.55, "magnetic_order": "none", "formation_energy_with_spin_orbit_eV_per_atom": -0.025, "band_gap_with_spin_orbit_eV": 0.0, "states_at_fermi_level_with_spin_orbit_per_eV_per_atom": 0.19, "dimensions_of_bonding": 3, "is_polar": true, "nearest_neighbours_Å": {"Zn–Zn": 2.64, "Au–Zn": 2.71, "Ag–Zn": 2.75}, "neighbours": {"Ag": "10 Zn (8 at 2.75 and 2 at 2.79 Å) and 2 Au at 2.81 Å [anticuboctahedron]", "Au": "10 Zn at 2.71 to 2.78 Å and 2 Ag at 2.81 Å [anticuboctahedron]", "Zn1, Zn2 and Zn6": "12 Zn at 2.64 to 2.82 Å [anticuboctahedron]", "Zn3": "11 Zn at 2.65 to 2.81 Å and 1 Au at 2.71 Å [cuboctahedron]", "Zn4": "11 Zn at 2.64 to 2.81 Å and 1 Ag at 2.75 Å [cuboctahedron]", "Zn5": "8 Zn at 2.72 to 2.87 Å, 2 Ag at 2.75 and 2.79 Å and 2 Au at 2.76 and 2.78 Å [anticuboctahedron]", "Zn7": "10 Zn at 2.65 to 2.81 Å, 1 Ag at 2.75 Å and 1 Au at 2.75 Å [cuboctahedron]"}, "lowest_mixture_of_other_formulas": [{"formula": "AgZn5", "space_group": "P-62m", "share_of_atoms": 0.375, "formation_energy_eV_per_atom": -0.032, "structure_is_from": "OQMD"}, {"formula": "Zn", "share_of_atoms": 0.375}, {"formula": "AuZn3", "space_group": "Pm-3n", "share_of_atoms": 0.25, "formation_energy_eV_per_atom": -0.18, "structure_is_from": "the Materials Project"}], "energy_above_that_mixture_meV_per_atom": 34}, "notes_on_the_results": {"notes": ["DFT reaches this structure both by itself and after a learned potential has taken the relaxation's first steps. No distortion of lower symmetry was looked for, except any that an order of spins or orbitals brings, so the crystal may be unstable against one.", "No lower state came from starting with parallel spins."]}, "run_times": {"relaxation_and_ground_state": ["The learned potential PET-MAD, first guess at the structure, which DFT may not use (16 atoms): 10 s on 4 vCPUs (Intel Xeon).", "r²SCAN single point, 4 runs (16 atoms): from 31 s (144 k-points, light settings) to 41 s (48 k-points, spin-polarised) on 4 vCPUs (Intel Xeon), summing to 2.4 min.", "r²SCAN single point, 6 runs (16 atoms): from 14 s (144 k-points, spin-polarised, light settings) to 92 s (1,008 k-points) on 16 vCPUs (Intel Xeon), summing to 4.0 min.", "r²SCAN relaxation, 5 runs (16 atoms): from 14 s (75 k-points, 5 steps) to 3.2 min (1,008 k-points, 9 steps) on 16 vCPUs, summing to 5.2 min.", "r²SCAN single point with band energies (16 atoms, 180 k-points, bands at 188 k-points): 52 s on 16 vCPUs (Intel Xeon).", "r²SCAN single point with density of states (16 atoms, 90 k-points, 720-point k-mesh for the density of states): 21 s on 16 vCPUs (Intel Xeon).", "r²SCAN+SOC single point with density of states (16 atoms, 90 k-points, 720-point k-mesh for the density of states): 90 s on 16 vCPUs (Intel Xeon).", "Together these used 3.3 vCPU-hours."]}}